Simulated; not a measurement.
{"formula": "NiSe2", "space_group": "Pa-3", "property": "sound speeds, the Debye temperature, and rough estimates of the thermal conductivity", "method": {"name": "Christoffel's equation for sound, starting from the crystal as relaxed in r²SCAN+D3", "program": "dft", "run_in": "r²SCAN+D3", "by_quantity": ["Debye temperature, longitudinal speed of sound, transverse speed of sound: r²SCAN+D3, from the elastic constants"], "in_general": "The elastic constants, from strained cells in the ground state's own method, give the speeds and the Debye temperature. Cahill's model gives the conductivity of a glass, and Slack's formula a rough one for the crystal, with no scattering calculated and the anharmonicity guessed from Poisson's ratio. In our test on 51 measured crystals, with r²SCAN's elastic constants, Slack's was typically off by a factor of 2.6, either way. The ground state's own program gives the stresses. Our own scripts fit the elastic constants to them, and apply the published formulas.", "caveats": ["The ground state's runs didn't search the filling of the open d or f shell, so a state of lower energy, perhaps with a gap, may have been missed."]}, "values": {"longitudinal_sound_speed_of_a_polycrystal_in_km/s": 4.79, "shear_sound_speed_of_a_polycrystal_in_km/s": 2.95, "Debye_mean_of_the_sound_speeds_in_km/s": 3.26, "highest_sound_speed_in_any_direction_in_km/s": 4.86, "lowest_sound_speed_in_any_direction_in_km/s": 2.89, "acoustic_impedance_of_a_polycrystal_in_MRayl": 32.2, "Debye_temperature_from_the_elastic_constants_in_K": 371, "least_lattice_thermal_conductivity_at_300_K_by_Cahill's_model_in_W/(m_K)": 0.8, "lattice_thermal_conductivity_at_300_K_by_Slack's_formula_in_W/(m_K)": null}, "structure": {"cell": {"a": 5.982}, "sites": [["Ni", "4a", 0, 0, 0], ["Se", "8c", 0.3848, 0.3848, 0.3848]], "relaxed_in": "r²SCAN+D3", "starting_structure": "a measured one from the Crystallography Open Database"}, "notes_on_the_results": {"notes": ["Sound, from the elastic constants by the DFT code's r²SCAN+D3: in a polycrystal 4.79 km/s lengthwise and 2.95 in shear, from a bulk modulus of 75.8 GPa, a shear modulus of 58.7 GPa and a density of 6.72 g/cm³. Its acoustic impedance is 32.2 MRayl.", "The three waves' speeds in km/s are 4.86, 2.89 and 2.89 along a. Over all directions they range from 2.89 to 4.86.", "Debye temperature: 371 K, from a mean speed of 3.26 km/s, which is over the single crystal's directions and weights the slowest waves most.", "Cahill's model gives 0.80 W/(m K) at 300 K for the conductivity that its lattice would have as a glass, which is roughly the least that it could have.", "In r²SCAN+D3 it is a metal, whose electrons carry and scatter heat, so Slack's estimate is left out."]}, "run_times": {"this_calculation": ["r²SCAN+D3 relaxation in a fixed cell for the elastic constants, 7 runs (12 atoms, 1,210 k-points, spin-polarised): from 5.7 min (4 steps) to 26 min (5 steps) on 16 vCPUs, summing to 2.0 h."]}}